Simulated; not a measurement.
{"formula": "Au3Sb2Te2", "space_group": "P-1", "property": "electric field gradients and quadrupole couplings", "method": {"name": "r²SCAN+rVV10", "program": "dft", "known_error": "These runs use's own PAW data, which differ from the ground state's."}, "notes": ["The gradients are for atoms at rest. Vzz is the tensor's principal value of largest size. A coupling is the size of eQVzz/h, for the isotope's tabulated quadrupole moment Q (Stone, IAEA, INDC(NDS)-0833, 2021). A site's number counts its element's sites in the structure's order.", "Spin–orbit coupling is left out, which can move the gradients at and beside Au, Sb and Te. In our tests it moved some heavy elements' by next to nothing, and Bi's in Bi₂Se₃ by over half."], "caution": "Some of these results are doubtful; see the notes after them.", "values": {"sites": {"Au1": {"Vzz_1e21_V_per_m2": 26.7, "asymmetry": 0.57, "Vzz_axis": "at 87° to its shortest bond (to Sb)", "isotope": "197Au", "quadrupole_coupling_size_MHz": 353, "highest_NQR_line_MHz": 186}, "Au2": {"Vzz_1e21_V_per_m2": 27.3, "asymmetry": 0.8, "Vzz_axis": "at 88° to its shortest bond (to Sb)", "isotope": "197Au", "quadrupole_coupling_size_MHz": 362, "highest_NQR_line_MHz": 199}, "Sb": {"Vzz_1e21_V_per_m2": 14.0, "asymmetry": 0.66, "isotope": "121Sb", "quadrupole_coupling_size_MHz": 184, "highest_NQR_line_MHz": 51.4}, "Te": {"Vzz_1e21_V_per_m2": 30.1, "asymmetry": 0.08}}}, "structure": {"cell": {"a": 4.729, "b": 6.024, "c": 7.025, "alpha": 79.54, "beta": 73.45, "gamma": 79.79}, "sites": [["Au", "1a", 0, 0, 0], ["Au", "2i", 0.2769, 0.7213, 0.4969], ["Sb", "2i", 0.5167, 0.8977, 0.7283], ["Te", "2i", 0.0752, 0.5776, 0.2188]], "relaxed_in": "r²SCAN+rVV10", "starting_structure": "a calculated one from the Alexandria database"}, "ground_state": {"method": "r²SCAN+rVV10", "program": "dft", "energy_above_hull_meV_per_atom": 102, "magnetic_order": "none"}, "notes_on_the_results": {"notes": ["By Löwdin's projections in the DFT code, Au1's d orbitals hold 9.64 electrons, and dxy + dx²−y² − (dxz + dyz)/2 − dz² is −0.19, with z along the axis of Vzz; Au2's d orbitals hold 9.64 electrons, and dxy + dx²−y² − (dxz + dyz)/2 − dz² is −0.19, with z along the axis of Vzz. These counts move charge from anions to cations, so they compare only between sites with like neighbours, and to about 0.03 electron. A positive imbalance makes Vzz more positive, but uneven p orbitals, which aren't counted, often outweigh it.", "The gradient at Au1 and Au2 is less sure than the known error says. Those of linear gold(I) were 11 to 38% too small, and those of square-planar gold(III) up to 1.9 mm/s off, most of all where the measured one is near zero.", "At Sb and Te, a coarser mesh of k-points may change the gradient by up to a quarter, or by 0.04 × 10²¹ V/m² where it is small.", "Where the asymmetry is near 1, Vzz's sign and axis say little."]}, "run_times": {"this_property": ["r²SCAN+rVV10 single point with electric field gradients (7 atoms, 2,160 k-points): 98 s on 16 vCPUs (Intel Xeon).", "r²SCAN+rVV10 single point with electric field gradients on a coarser k-mesh as a check (7 atoms, 1,120 k-points): 27 s on 16 vCPUs (Intel Xeon).", "r²SCAN+rVV10 single point (7 atoms, 520 k-points): 27 s on 16 vCPUs (AMD EPYC).", "Together these used 41 vCPU-minutes."]}}